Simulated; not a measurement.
{"formula": "InSb", "space_group": "F-43m", "property": "a dopant's or impurity's charge states, levels and formation energy", "of": {"defect": "Br on Sb's site"}, "series": ["Guests on Sb's site in InSb (F-43m)", "Br on Sb's site in different crystals"], "results": {"r²SCAN+rVV10": {"method": {"name": "r²SCAN+rVV10 supercell at one k-point, searched from several starting structures in PBEsol, corrected for its size, and set against HSE06's band edges, with the energies of the states that are stable or nearly so from a larger supercell of 128 atoms at four k-points", "program": "VASP 6.6.1 for the supercells and the alignment of the band edges, and our DFT code for the host's permittivities, gap in HSE06 and competing phases, with our own scripts for the search, the relaxations and the size correction", "known_error": "As it's run here, against 16 measured levels of s and p elements on a site (12 in Si or Ge), this method was 0.09 eV off on average, or 7% of the gap (34% at worst), where guessing mid-gap is 31% off. That passed our mark. It gave no value for 2 more. For impurities of all sorts it missed our pass mark in Ge, since it lacked over a fifth of the levels and it often mistook the change from one guest to another: 29 levels were 24% of the gap off on average, and mostly too high. The tests of the method as it's run here weren't blind: the calculation, and our rules for which values count, were refined after results on those cases had been seen, though nothing was fitted to them. Formation energies were checked only for 8 interstitial 3d metals in Si, and were 0.43 eV (16%) from measured ones on average, and mostly too low.", "formation_energies": "They are VASP's, all lowered by 0.03 eV, which is our DFT code's difference from it on single points at a charge of +2, each with its own elements. That is because VASP's PAW files here are lighter."}, "values": {"host_band_gap_in_HSE06_eV": 0.36, "stable_charges": [2, 1, 0], "transition_levels": [{"charges": "+2/+1", "rests_on": "a hydrogen-like model with r²SCAN's band mass", "above_valence_band_eV": 0.35, "below_conduction_band_eV": 0.01, "kind": "shallow donor"}, {"charges": "+1/0", "rests_on": "a hydrogen-like model with r²SCAN's band mass", "above_valence_band_eV": 0.36, "below_conduction_band_eV": 0.0, "kind": "shallow donor"}], "formation_energy_with_fermi_level_at_valence_band_top_eV": {"+2": 0.51, "+1": 0.86, "0": 1.22}, "formation_energy_with_fermi_level_in_mid_gap_eV": 0.87, "growth_for_these_energies": {"favours_the_defect": "most", "chemical_potentials_from_elements_at_0_K_eV": {"Br": -1.27, "Sb": -0.2}, "in_equilibrium_with": ["solid InBr from the Materials Project"]}}, "bader_charges": {"method": "Bader's partition of r²SCAN+rVV10's density in our DFT code, on VASP's structures and spins, in units of e. They are usually much smaller than formal charges.", "by_the_cell's_charge": {"+2": {"guest": -0.63, "atom_that_it_replaces": -0.53, "nearest_neighbours": [{"element": "In", "count": 4, "mean_charge": 0.63, "in_the_perfect_crystal": 0.53}]}}}, "second_code": {"method": "Our DFT code repeated the stable states in r²SCAN+rVV10 as single points on VASP's structures and spins, with its own PAW files and its own energies of the elements. It then searched each for a lower electronic state, with the spin free and the atoms held. The structures, the band edges, any change in a larger supercell and any hydrogen-like estimate are taken from the first calculation, so those aren't checked.", "formation_energy_from_the_elements_in_mid_gap": {"VASP_eV": -0.17, "dft_eV": -0.2, "difference_as_percent": -19.3}, "search_by_charge": {"+2": "It found no state more than 0.05 eV lower."}}}, "HSE06": {"method": {"name": "HSE06 supercell at one k-point, with the atoms relaxed from where r²SCAN+rVV10 left them after a search in PBEsol, and corrected for its size, with r²SCAN+rVV10's changes of energy in a larger supercell of 128 atoms at four k-points", "program": "Our DFT code, after the semilocal runs in VASP 6.6.1, with our own scripts for the search, the relaxations and the size correction", "known_error": "As it's run here, against 18 measured levels of s and p elements on a site (13 in Si or Ge), this method was 0.08 eV off on average, or 9% of the gap (36% at worst), and mostly too high, where guessing mid-gap is 32% off. That passed our mark. For impurities of all sorts it missed our pass mark in Ge, since it lacked over a fifth of the levels and it often mistook the change from one guest to another: 30 levels were 24% of the gap off on average, and mostly too high. The tests of the method as it's run here weren't blind: the calculation, and our rules for which values count, were refined after results on those cases had been seen, though nothing was fitted to them."}, "values": {"host_band_gap_eV": 0.36, "stable_charges": [2, 1, 0], "transition_levels": [{"charges": "+2/+1", "rests_on": "a hydrogen-like model with r²SCAN's band mass", "above_valence_band_eV": 0.36, "below_conduction_band_eV": 0.0, "kind": "shallow donor"}, {"charges": "+1/0", "rests_on": "a hydrogen-like model with r²SCAN's band mass", "above_valence_band_eV": 0.36, "below_conduction_band_eV": 0.0, "kind": "shallow donor"}]}}, "DD-RSH-CAM": {"method": {"name": "DD-RSH-CAM supercell at one k-point, with the atoms relaxed from where r²SCAN+rVV10 left them after a search in PBEsol, and corrected for its size, with r²SCAN+rVV10's changes of energy in a larger supercell of 128 atoms at four k-points", "program": "Our DFT code, after the semilocal runs in VASP 6.6.1, with our own scripts for the search, the relaxations and the size correction", "known_error": "As it's run here, against 16 measured levels of s and p elements on a site (13 in Si or Ge), this method was 0.10 eV off on average, or 10% of the gap (42% at worst), and mostly too high, where guessing mid-gap is 31% off. That passed our mark. It gave no value for 2 more. For impurities of all sorts it missed our pass mark in Ge, since it lacked over a fifth of the levels and it often mistook the change from one guest to another: 30 levels were 23% of the gap off on average, and mostly too high. The tests of the method as it's run here weren't blind: the calculation, and our rules for which values count, were refined after results on those cases had been seen, though nothing was fitted to them."}, "values": {"host_band_gap_eV": 0.44, "stable_charges": [2, 1, 0], "transition_levels": [{"charges": "+2/+1", "rests_on": "a hydrogen-like model with r²SCAN's band mass", "above_valence_band_eV": 0.44, "below_conduction_band_eV": 0.0, "kind": "shallow donor"}, {"charges": "+1/0", "rests_on": "a hydrogen-like model with r²SCAN's band mass", "above_valence_band_eV": 0.44, "below_conduction_band_eV": 0.0, "kind": "shallow donor"}]}}}, "agreement": "The functionals r²SCAN+rVV10, HSE06 and DD-RSH-CAM agree that this defect can turn positive (a donor level), and that it is stable at a charge of +2, +1 and 0. A level counts here however deep it is, and needn't dope the crystal. Of the levels that can be compared, (+2/+1) differs most: r²SCAN+rVV10, HSE06 and DD-RSH-CAM make it shallow by the same hydrogen-like model, and differ by 3% of the gap. These results aren't independent: the hybrids start from r²SCAN+rVV10's structures and spins, or from each other's, and try no other charge, and r²SCAN+rVV10 takes HSE06's band edges.", "formation_energy_from_the_elements_in_mid_gap": {"about": "The guest comes from its element at 0 K, and any atom that it replaces returns to its own, so no compound limits their chemical potentials. The Fermi level is in the middle of HSE06's gap, and each method has its own lowest charge there. The elements have r²SCAN's structures and magnetic orders in each method, but for weak moments and moves worth under 0.05 eV, and any change that r²SCAN found in a larger supercell is added in each. Unless it's noted otherwise, the r²SCAN and rev-vdW-DF2 values are VASP's, shifted by our DFT code's difference from it on single points in r²SCAN. The HSE06 value comes from the same code and supercells as its levels, with no dispersion forces. The rev-vdW-DF2 value comes from single points in VASP on r²SCAN's structures and spins, at each charge within 0.5 eV of the lowest in r²SCAN. HSE06's and rev-vdW-DF2's formation energies haven't been checked against measurements.", "r²SCAN+rVV10": {"program": "VASP, shifted towards our DFT code", "charge": 2, "energy_eV": -0.2}, "HSE06": {"program": "our DFT code", "charge": 2, "energy_eV": -0.12, "by_charge_with_fermi_level_at_valence_band_top_eV": {"+2": -0.48}}, "rev-vdW-DF2": {"program": "VASP, shifted towards our DFT code", "charge": 2, "energy_eV": -0.27}, "agreement": {"on_the_sign": "they agree", "spread_eV": 0.15, "spread_as_percent_of_the_mean_size": 76}}, "explaining_quantities": {"about": "These are for the first supercell, and the charges that came out stable, except those whose energy is only an estimate. Each functional relaxes from the last one's structure, and stops once it's predicted to gain under 8 meV more (16 in r²SCAN, after its first step), so distances may be a few hundredths of an Å off its own minimum, or still the last one's. One k-point can split bonds that should be equal, by as much as 6% for a soft centre in a narrow gap, and so a splitting of that size doesn't show a real distortion. A guest's move off its site may be false too. Orbitals are Kohn–Sham ones at the supercell's one k-point, which misses the band edges, and count from that functional's own valence-band top with no correction for the cell's charge, so they aren't transition levels. The nearest atoms needn't all be bonded.", "host_band_edges_on_r²SCAN+rVV10's_structure_with_the_mean_potentials_aligned": {"r²SCAN+rVV10": {"valence_band_top_eV": 0.0, "conduction_band_bottom_eV": 0.11}, "HSE06": {"valence_band_top_eV": -0.2, "conduction_band_bottom_eV": 0.16}}, "host_static_permittivity_in_HSE06_principal_values": [16.0, 16.0, 16.0], "r²SCAN+rVV10": {"moments_and_shares": "within VASP's atomic spheres", "nearest_atoms_of_the_replaced_atom_Å": {"In": [2.82, 2.82, 2.82, 2.82]}, "by_charge": {"+2": {"no_atom_moved_in_this_functional": true, "nearest_atoms_Å": {"In": [2.94, 2.99, 3.12, 3.25]}, "guest_off_its_site_Å": 0.13, "largest_move_of_a_host_atom_Å": 0.32, "the_cell's_moment_μB": 0, "highest_filled_orbital": {"eV": -0.24, "percent_on_the_guest": 1}, "lowest_empty_orbital": {"eV": 0.74, "percent_on_the_guest": 8}}}}, "HSE06": {"moments_and_shares": "Hirshfeld's and Voronoi's, in our DFT code", "nearest_atoms_of_the_replaced_atom_Å": {"In": [2.82, 2.82, 2.82, 2.82]}, "by_charge": {"+2": {"nearest_atoms_Å": {"In": [2.96, 3.01, 3.15, 3.27]}, "guest_off_its_site_Å": 0.12, "largest_move_of_a_host_atom_Å": 0.35, "the_cell's_moment_μB": 0, "highest_filled_orbital": {"eV": -0.29, "percent_on_the_guest": 0}, "lowest_empty_orbital": {"eV": 1.12, "percent_on_the_guest": 9}}}}, "DD-RSH-CAM": {"moments_and_shares": "Hirshfeld's and Voronoi's, in our DFT code", "nearest_atoms_of_the_replaced_atom_Å": {"In": [2.82, 2.82, 2.82, 2.82]}, "by_charge": {"+2": {"no_atom_moved_in_this_functional": true, "nearest_atoms_Å": {"In": [2.94, 2.99, 3.12, 3.25]}, "guest_off_its_site_Å": 0.13, "largest_move_of_a_host_atom_Å": 0.32, "the_cell's_moment_μB": 0, "highest_filled_orbital": {"eV": -0.28, "percent_on_the_guest": 0}, "lowest_empty_orbital": {"eV": 1.08, "percent_on_the_guest": 10}}}}}, "structure": {"host": {"relaxed_in": "r²SCAN+rVV10", "relaxed_by": "our DFT code", "cell": {"a": 6.521}, "sites": [["In", "4a", 0, 0, 0], ["Sb", "4c", 0.25, 0.25, 0.25]], "starting_structure": "a measured one from the Crystallography Open Database"}, "defect_in_r²SCAN+rVV10": {"supercell_vectors_Å": [[9.781, 0.0, -9.781], [0.0, 9.781, -9.781], [9.781, 9.781, 0.0]], "the_16_nearest_atoms_from_the_guest_by_charge_Å": {"+2": [["In", -1.72, -1.62, -1.75], ["In", 1.79, -1.62, 1.77], ["In", -1.74, 1.9, 1.76], ["In", 1.85, 1.95, -1.82], ["Sb", -3.24, -3.15, 0.03], ["Sb", -0.01, -3.16, 3.27], ["Sb", 0.07, -3.15, -3.28], ["Sb", 3.3, -3.15, -0.04], ["Sb", -3.23, 0.07, 3.26], ["Sb", -3.24, 0.18, -3.29], ["Sb", 3.32, 0.19, 3.28], ["Sb", 3.31, 0.07, -3.29], ["Sb", -3.25, 3.4, -0.07], ["Sb", 0.09, 3.4, 3.28], ["Sb", -0.02, 3.4, -3.3], ["Sb", 3.33, 3.41, 0.06]]}}}, "notes": {"on all the methods": ["Charges from +2 to −2 were calculated, in a supercell of 54 atoms whose images lie 13.8 Å apart. There, at one mean-value k-point, away from Γ, VASP relaxed 47 defect structures with PBEsol, and then, with r²SCAN+rVV10, the best at each charge that the defect held. A relaxation stops, often at its first step in the second functional, once it is predicted to gain under 4 meV more in the first or 8 meV in the second (16 after its first step), and that gain is counted. One that runs out of steps may have up to 50 meV left. The size correction (after Kumagai and Oba) uses a static permittivity of 16.0, from our DFT code's perturbation theory with HSE06. That permittivity may not be converged. Of the structures in PBEsol, 16 began from random distortions, at charges of +2 and +1. Where PBEsol left other forms near the best there, the lowest few were relaxed in r²SCAN+rVV10 too. Last, five in PBEsol began from the best structure of a nearby charge, which led to a lower state at a charge of 0. That stage, with its finds carried to nearby charges, lowered the first supercell's own state by 0.10 eV at 0.", "With so narrow a gap in r²SCAN the bands are far from parabolic, so the band mass is rough, and so is a shallow level's depth.", "Only the nearest neighbours are listed, so longer bonds may be left out.", "Every value leaves out spin–orbit coupling.", "The host was relaxed with its symmetry kept. On a coarser k-mesh that both codes took, VASP's gap with the supercell's PAW files differs from our DFT code's in HSE06 by +0.021 eV (+5.8%), and in DD-RSH-CAM by +0.098 eV (+22.5%). The conduction-band bottom is set by our DFT code's gap, so depths below it from VASP's cells would change by as much against VASP's own.", "DD-RSH-CAM's share of exact exchange comes from the electronic permittivity in HSE06, since r²SCAN nearly closes the gap, and wasn't made self-consistent. Fitted to the screening in the random-phase approximation on r²SCAN's bands, its inverse range is 1.12 Å⁻¹.", "Spin–orbit coupling closes the host's gap in r²SCAN, or nearly does, and may invert its bands, so that gap's change may understate how far the edges move.", "The search can still miss a lower structure. In 91 settled defects of a random sample, twelve further random starting structures at each charge that they held lowered the least energy at some Fermi level by over 0.1 eV in 11, in r²SCAN's first supercell. The median of those falls was 0.4 eV (17% of the gap), and the largest 1.9 eV. Counting unstable charges too, 27 of 424 states fell by over 0.1 eV. This record's values include no such further random structures.", "At a charge of 0, the search's last stage replaced its earlier state, for a gain of under 0.5 eV. That earlier state could still be the lower in a larger supercell or a hybrid.", "To scale any error here, 0.1 eV is 28% of this crystal's gap in HSE06. The tests and other runs of ours that the methods' notes cite mostly used earlier builds of the programs."], "on r²SCAN+rVV10": ["Aligned by the mean electrostatic potential, HSE06's valence-band top lies 0.20 eV below r²SCAN+rVV10's, and its conduction-band bottom 0.05 eV above r²SCAN+rVV10's, whose gap is 0.11 eV with the supercell's settings. Spin–orbit coupling is left out, and may narrow that gap by up to a few tenths of an eV. Unless it is said below, a deep level stays put while those edges move, so its depth changes by that edge's shift.", "With r²SCAN+rVV10, VASP also relaxed the states that are stable or nearly so in a larger supercell, of 128 atoms whose images lie 18.4 Å apart, and corrected them likewise. That changed their energies by −0.02 eV at +2 and +0.08 eV at +1. In that cell they and the perfect crystal were last relaxed with four k-points in place of one, which by itself changed their energies by up to 0.03 eV. The results include those changes, while the structures are the first cell's. Any other charge takes the change of the nearest one that was repeated. Counting from the valence-band top, the first cell alone gave (+2/+1) shallow, under 0.01 eV from the conduction-band bottom by a hydrogen-like model; (+1/0) shallow, under 0.01 eV from the conduction-band bottom by a hydrogen-like model.", "The level (+2/+1) is shallow: no deeper state of its electron was found by a search that began in PBEsol, and a hydrogen-like model with a calculated band mass of 0.045 free-electron masses binds it by under 0.01 eV. The level (+1/0) is shallow: no deeper state of its electron was found by a search that began in PBEsol, and a hydrogen-like model with a calculated band mass of 0.045 free-electron masses binds it by under 0.01 eV.", "At a charge of +2, it has 4 In at 2.94 to 3.25 Å, where Sb had 4 In at 2.82 Å.", "At a charge of 0 it or the atoms near it can rearrange, but the best such structure that was found misses being stable by 0.57 eV where it comes nearest: it has 3 In at 2.81 to 3.10 Å, where Sb had 4 In at 2.82 Å (of which 1 In is now 3.43 Å away), and lies 1.2 Å off the site, and one In atom has moved 1.0 Å off its site.", "With the Fermi level at the valence-band top, the formation energy is 2.70 eV at a charge of −1 and 3.31 eV at −2. By these runs those charges are never stable, and in a larger cell the defect may not keep them.", "Br₂ is taken as no richer than at 1000 K and 1 bar, and all else is at 0 K.", "The chemical potentials rest on energies at 0 K in r²SCAN+rVV10, by our DFT code, of the elements, the host and any competing phases, each relaxed within its symmetry and searched for lower magnetic states in small cells. Those phases were picked from lists of known and predicted crystals by earlier calculations and learned potentials' estimates, so one may have been missed. Unmeasured cells that seem to be only the host with a little of the guest weren't counted.", "The formation energy depends only on the difference between the two chemical potentials, and other pairs may give the same."], "on HSE06": ["Our DFT code then relaxed the perfect cell and five of the defect's structures in HSE06, on the same lattice but without dispersion forces. The perfect cell's atoms hardly moved. The valence-band top is the perfect cell's highest level, moved by HSE06's step from its k-point to the true top, and the gap of 0.4 eV is HSE06's by our DFT code. Spin–orbit coupling is left out, and may narrow that gap by up to a few tenths of an eV.", "At each structure's end our DFT code searched for a lower electronic state, with the net spin free. The atoms were held in that search, so it can miss a state that is lower only once they have moved. For the states that count it found none more than 0.03 eV lower.", "With r²SCAN+rVV10, VASP also relaxed the states that are stable or nearly so in a larger supercell, of 128 atoms whose images lie 18.4 Å apart, and corrected them likewise. That changed their energies by −0.02 eV at +2 and +0.08 eV at +1. In that cell they and the perfect crystal were last relaxed with four k-points in place of one, which by itself changed their energies by up to 0.03 eV. HSE06 wasn't run in that cell, and its energies at those charges are given the same changes. Any other charge takes the change of the nearest one that was repeated.", "As the Fermi level rises through the gap, the defect's charge goes from +2 to +1, then 0. (+2/+1) is shallow: no deeper state of its electron was found, and a hydrogen-like model with a calculated band mass of 0.045 free-electron masses binds it by under 0.01 eV. (+1/0) is shallow: no deeper state of its electron was found, and a hydrogen-like model with a calculated band mass of 0.045 free-electron masses binds it by under 0.01 eV. No negative state was found to be stable in the gap (though the crossing (+2/−1) lies only 0.43 eV inside the conduction band).", "Counting from the valence-band top, the study from r²SCAN+rVV10's energies, in the same gap, has (+2/+1) shallow, under 0.01 eV from the conduction-band bottom by a hydrogen-like model; (+1/0) shallow, under 0.01 eV from the conduction-band bottom by a hydrogen-like model.", "At a charge of +2, it has 4 In at 2.96 to 3.27 Å, where Sb had 4 In at 2.82 Å.", "At a charge of 0 it can rearrange, but the best such structure that was found misses being stable by 0.72 eV where it comes nearest: it has 3 In at 2.80 to 3.12 Å, where Sb had 4 In at 2.82 Å (of which 1 In is now 3.44 Å away), and lies 1.2 Å off the site, and one In atom has moved 1.0 Å off its site.", "The defect's own relaxation in HSE06 gained 0.01 eV at +2, 0.01 eV at +1, 0.01 eV at 0, 0.01 eV at −1 and 0.01 eV at −2.", "A shallow level's depth isn't the hybrid's own, since the model takes the mass and permittivity that the study in r²SCAN used."], "on DD-RSH-CAM": ["Our DFT code then relaxed the perfect cell and five of the defect's structures in DD-RSH-CAM, on the same lattice but without dispersion forces. The perfect cell's atoms hardly moved. The valence-band top is the perfect cell's highest level, moved by DD-RSH-CAM's step from its k-point to the true top, and the gap of 0.4 eV is DD-RSH-CAM's by our DFT code. Spin–orbit coupling is left out, and may narrow that gap by up to a few tenths of an eV. DD-RSH-CAM's share of exact exchange falls from 100% at short range to 7% at long range, which is the inverse of the crystal's electronic permittivity, and is half way between at 0.4 Å.", "At each structure's end our DFT code searched for a lower electronic state, with the net spin free. The atoms were held in that search, so it can miss a state that is lower only once they have moved. For the states that count it found none more than 0.03 eV lower.", "With r²SCAN+rVV10, VASP also relaxed the states that are stable or nearly so in a larger supercell, of 128 atoms whose images lie 18.4 Å apart, and corrected them likewise. That changed their energies by −0.02 eV at +2 and +0.08 eV at +1. In that cell they and the perfect crystal were last relaxed with four k-points in place of one, which by itself changed their energies by up to 0.03 eV. DD-RSH-CAM wasn't run in that cell, and its energies at those charges are given the same changes. Any other charge takes the change of the nearest one that was repeated.", "As the Fermi level rises through the gap, the defect's charge goes from +2 to +1, then 0. (+2/+1) is shallow: no deeper state of its electron was found, and a hydrogen-like model with a calculated band mass of 0.045 free-electron masses binds it by under 0.01 eV. (+1/0) is shallow: no deeper state of its electron was found, and a hydrogen-like model with a calculated band mass of 0.045 free-electron masses binds it by under 0.01 eV. No negative state was found to be stable in the gap (though the crossing (+2/−1) lies only 0.30 eV inside the conduction band).", "Counting from the valence-band top, the study from r²SCAN+rVV10's energies, in HSE06's gap of 0.4 eV, has (+2/+1) shallow, under 0.01 eV from the conduction-band bottom by a hydrogen-like model; (+1/0) shallow, under 0.01 eV from the conduction-band bottom by a hydrogen-like model.", "At a charge of +2, it has 4 In at 2.94 to 3.25 Å, where Sb had 4 In at 2.82 Å.", "At a charge of 0 it can rearrange, but the best such structure that was found misses being stable by 0.43 eV where it comes nearest: it has 3 In at 2.80 to 3.12 Å, where Sb had 4 In at 2.82 Å (of which 1 In is now 3.43 Å away), and lies 1.2 Å off the site, and one In atom has moved 1.0 Å off its site.", "The defect's own relaxation in DD-RSH-CAM gained 0.00 eV at +2, 0.00 eV at +1, 0.01 eV at 0, 0.01 eV at −1 and 0.01 eV at −2.", "A shallow level's depth isn't the hybrid's own, since the model takes the mass and permittivity that the study in r²SCAN used."]}, "run_times": ["HSE06 single point, with a search for lower states, in our DFT code (54 atoms): 195 s on 8 vCPUs (AMD EPYC).", "HSE06 relaxation, with a search for lower states, in our DFT code, 6 runs (54 atoms): 96 to 1,023 s each on 8 vCPUs (AMD EPYC, Intel Xeon).", "HSE06 band edges of the host in our DFT code (2 atoms): 6 s on 16 vCPUs (AMD EPYC).", "DD-RSH-CAM single point, with a search for lower states, in our DFT code (54 atoms): 255 s on 8 vCPUs (AMD EPYC).", "DD-RSH-CAM relaxation, with a search for lower states, in our DFT code, 6 runs (54 atoms): 141 to 957 s each on 8 vCPUs (AMD EPYC).", "DD-RSH-CAM band edges of the host in our DFT code (2 atoms): 6 s on 16 vCPUs (AMD EPYC).", "HSE06 single point of a reference in our DFT code, 2 runs (2 to 4 atoms): 9 to 18 s each on 8 vCPUs (AMD EPYC).", "r²SCAN+rVV10 single point, with a search for lower states, in our DFT code, 2 runs (54 atoms): 46 to 64 s each on 8 vCPUs (AMD EPYC).", "r²SCAN+rVV10 single point of a reference in our DFT code, 2 runs (2 to 4 atoms): 4 to 5 s each on 8 vCPUs (AMD EPYC, Intel Xeon)."]}